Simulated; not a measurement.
{"formula": "Ag2CoCl4", "space_group": "I-42m", "property": "Bader charges", "method": {"name": "r²SCAN+U+rVV10 (U = 2.3 eV on Co), with Bader's analysis of the density", "program": "our DFT code", "known_error": "In our tests on over 100 crystals, our DFT code's and VASP's mean charges of an element differed by 0.01 e in the median, and by about 0.3 e at most, in perchlorates, where our DFT code's match a calculation with all the electrons."}, "notes": ["A Bader charge is not an oxidation state: in a salt it's usually smaller, and in an alloy it also counts how the atoms share the space.", "Our own script averages the atoms' charges, and gives any maximum of the density on a bond between two like atoms of a non-metal or metalloid to those atoms.", "The remaining notes are on the crystal's structure and ground state.", "In our tests on five chlorides and bromides, the gap in r²SCAN with a U was up to 1.5 eV too narrow.", "r²SCAN+U+rVV10 can choose the wrong magnetic order, or give one to a crystal that really has none."], "caution": "The crystal's structure or ground state is in some doubt; see the notes after the results.", "structure": {"cell": {"a": 6.568, "c": 7.856}, "sites": [["Ag", "4d", 0, 0.5, 0.25], ["Co", "2a", 0, 0, 0], ["Cl", "8i", 0.23, 0.23, 0.1061]], "relaxed_in": "r²SCAN+U+rVV10 (U = 2.3 eV on Co)", "starting_structure": "a calculated one, made by putting other elements into a structure from the Materials Project or the Crystallography Open Database and relaxing it with the learned potential PET-OMat"}, "values": {"mean_charges_e": {"Ag": 0.61, "Co": 1.22, "Cl": -0.61}, "mean_basin_volumes_Å3": {"Ag": 20.7, "Co": 13.2, "Cl": 27.9}}, "ground_state": {"method": "r²SCAN+U+rVV10", "program": "our DFT code", "energy_above_hull_meV_per_atom": 75, "magnetic_order": "ferromagnetic", "kind_of_order_is_decided_in_this_method": false}, "notes_on_the_results": {"notes": ["The remaining notes are on the crystal's structure and ground state.", "The crystal's relaxation moved far from the starting structure.", "The magnetic order is undecided, since the lowest states are too close to rank with confidence.", "The gap depends on the order: in r²SCAN+U+rVV10 and on the same k-points, another state, with opposed spins and no net moment, has a gap that is 0.06 eV wider."]}, "run_times": {"this_property": ["Our DFT code, r²SCAN+U+rVV10 single point with Bader charges (7 atoms, 6×6×6 k-mesh, spin-polarised): 80 s on 4 vCPUs (Intel Xeon)."]}}